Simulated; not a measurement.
{"material": "amorphous Ge₃₈In₁₀Se₅₂", "family": "infrared chalcogenide glasses", "design": {"base": "Se", "second": "Ge", "second_percent": 38, "third": "In", "third_percent": 10, "fourth": null, "fourth_percent": 0}, "nominal_atomic_percent": {"Ge": 38.0, "In": 10.0, "Se": 52.0}, "method": "One cell of this glass, which learned potentials quenched from the melt and DFT then relaxed. One cell's values scatter about the glass's. The melts were cooled under a load, which was chosen to bring six trial glasses near their measured densities. So fast a quench leaves more disorder than a real glass has, and the composition may really crystallise or unmix. VASP then calculated the cells in r²SCAN+rVV10 at one k-point, without spin. A cell counts as relaxed if no force is over 0.15 eV/Å. A learned potential proposes how the ions follow a strain or a field, and directions in which it slides are pinned. That can leave one cell's modulus a fifth too high. The moduli are Voigt's averages, an upper bound. Neighbours are counted within 0.4 Å of the sum of their covalent radii but not across four-membered rings, and their means are over the atoms. The mean bond length averages each kind of bond's median. The formation energy is from the elements' crystals and molecules, whose runs had their own cutoff and k-meshes, with no correction. The electrons' responses are plain r²SCAN's. The spectrum is of independent electrons on a finer mesh, with the empty bands raised by HSE06's shift. Tauc's line is fitted where α is 100,000 to 400,000 per cm. The index is at 1550 nm, from that spectrum alone. The index leaves out the defects' absorption, below the Tauc gap or under 0.25 eV in r²SCAN. A nearly gapless cell's index can be a fifth from the others'.", "check_against_measurements": {"summary": "Against measurements on chalcogenide films and glasses, this method's mean error, and its root-mean-square error in a change, were: density 3% low and 4% (32 cases, and 1 with no value); Young's modulus 14% low and 20% (32 cases); index 7% high and 11% (18 cases); dielectric constant κ 4% high and 24% (8 cases, and 2 with no value); Tauc gap 22% low and 29% (27 cases). Over amorphous materials of all sorts, they were 1% high and 2% for 50 bond lengths, and 1% high and 13% for 53 coordination numbers. Between like materials the Tauc gap did no better than predicting no change. There were too few cases to judge dielectric constant κ. No formation energy or thermal conductivity was compared.", "properties": {"density": {"bar": "met", "least_change_taken_as_resolved": "10%"}, "Young's modulus": {"bar": "missed, with an error in a change of 20%, against a bar of 13% and 44% for predicting no change", "least_change_taken_as_resolved": "22%"}, "refractive index": {"bar": "missed, with an error in a change of 11%, against a bar of 3.5% and 22% for predicting no change", "least_change_taken_as_resolved": "13%"}, "mean bond length": {"bar": "missed, with an error in a change of 2.7% among films, against a bar of 2% and 22% for predicting no change", "least_change_taken_as_resolved": "4%"}, "mean coordination number": {"bar": "missed, with an error in a change of 13% (15% among films), against a bar of 10% and 69% for predicting no change", "least_change_taken_as_resolved": "17%"}}, "failed": {"Tauc gap, between like materials": "an error in a change of 29%, against a bar of 9% and 24% for predicting no change"}}, "atoms_in_the_cell": {"Ge": 38, "In": 10, "Se": 52}, "density_g_per_cm3": 5.068, "youngs_modulus_gpa": 33.866, "mean_coordination": 3.16, "mean_bond_length_angstrom": 2.575, "formation_energy_ev_per_atom": -0.228, "static_dielectric_constant": 23.285, "refractive_index": 3.465, "tauc_gap_ev": 0.997, "bulk_modulus_gpa": 26.169, "shear_modulus_gpa": 13.184, "electronic_dielectric_constant": 10.628, "hse06_gap_between_levels_at_gamma_ev": 0.931, "failures": [], "structure_from_the_learned_potential": {"cubic_cell_side_angstrom": 13.879, "positions_angstrom": {"Ge": [[4.537, 8.257, 2.637], [9.251, 7.161, 4.52], [8.791, 12.603, 5.79], [12.183, 13.081, 2.573], [9.393, 11.481, 13.846], [2.65, 8.768, 13.272], [11.883, 5.676, 7.844], [0.886, 2.496, 9.839], [3.213, 0.114, 8.323], [13.335, 2.507, 1.586], [9.35, 5.192, 7.701], [2.034, 0.941, 2.039], [10.364, 4.364, 1.756], [8.744, 8.185, 12.869], [7.534, 9.549, 2.433], [8.757, 4.012, 12.993], [7.685, 8.345, 6.086], [11.627, 2.699, 9.852], [4.737, 4.978, 0.175], [1.099, 5.15, 5.317], [11.041, 10.365, 5.584], [11.462, 1.865, 5.661], [6.302, 4.206, 10.622], [1.085, 12.876, 9.016], [10.358, 0.371, 13.215], [4.127, 1.006, 4.868], [12.76, 10.164, 7.524], [2.696, 6.378, 0.186], [11.048, 8.907, 1.853], [13.287, 7.752, 7.858], [5.956, 10.029, 5.552], [12.948, 6.442, 0.889], [5.639, 12.703, 0.172], [2.788, 7.567, 7.564], [5.079, 4.032, 2.483], [12.488, 13.429, 9.155], [5.164, 13.026, 6.838], [7.274, 0.094, 11.305]], "In": [[2.821, 0.341, 11.983], [12.966, 13.513, 12.094], [5.242, 5.246, 6.194], [0.792, 13.007, 5.333], [0.868, 10.651, 1.544], [7.756, 2.788, 4.766], [7.629, 10.92, 9.162], [7.388, 2.099, 9.301], [5.55, 7.668, 11.478], [0.767, 5.112, 10.478]], "Se": [[12.206, 13.53, 6.672], [3.916, 0.796, 0.41], [12.72, 4.658, 2.768], [2.423, 6.84, 2.484], [5.237, 12.616, 11.55], [8.345, 5.391, 11.012], [3.446, 10.286, 1.117], [3.408, 1.931, 9.921], [2.861, 5.05, 7.183], [4.551, 5.708, 10.101], [0.546, 1.92, 12.224], [9.384, 0.739, 4.463], [5.883, 5.885, 3.786], [7.252, 10.091, 0.002], [10.985, 5.421, 13.488], [2.161, 1.276, 6.468], [6.691, 12.015, 4.445], [1.217, 11.061, 7.341], [5.255, 10.67, 7.83], [8.943, 7.327, 2.129], [9.85, 2.183, 11.559], [6.803, 2.445, 2.417], [1.082, 7.607, 9.604], [11.438, 7.944, 4.898], [6.111, 2.843, 6.752], [9.293, 9.471, 7.452], [0.307, 9.171, 13.348], [13.26, 1.16, 3.843], [6.115, 6.884, 0.062], [9.672, 10.896, 2.609], [8.975, 12.291, 10.956], [13.402, 11.049, 3.792], [2.884, 13.027, 3.584], [7.692, 0.538, 13.654], [9.537, 4.822, 5.143], [11.895, 5.207, 10.253], [0.158, 13.092, 0.802], [7.386, 13.517, 7.81], [11.935, 11.058, 9.537], [7.793, 8.603, 10.52], [3.665, 9.395, 11.267], [10.843, 9.555, 13.167], [9.775, 2.729, 8.084], [5.591, 3.22, 12.698], [10.874, 1.776, 1.326], [13.389, 4.059, 6.937], [0.768, 5.192, 13.338], [0.809, 7.661, 5.891], [3.861, 9.269, 4.845], [6.51, 7.016, 7.614], [3.165, 3.078, 3.567], [1.408, 12.082, 11.274]]}}, "structure_relaxed_by_dft": {"cubic_cell_side_angstrom": 13.796, "positions_angstrom": {"Ge": [[4.558, 8.098, 2.63], [9.158, 7.101, 4.494], [8.699, 12.433, 5.555], [11.986, 13.024, 2.72], [9.346, 11.436, 13.651], [2.715, 8.717, 13.018], [11.721, 5.642, 7.814], [0.856, 2.358, 9.709], [3.351, 0.129, 8.37], [13.24, 2.635, 1.638], [9.173, 5.171, 7.658], [1.991, 0.952, 2.115], [10.187, 4.483, 1.749], [8.8, 8.147, 12.757], [7.448, 9.534, 2.421], [8.562, 4.237, 12.976], [7.614, 8.326, 6.038], [11.564, 2.826, 9.857], [4.747, 4.905, 0.141], [1.047, 5.034, 5.249], [10.997, 10.345, 5.507], [11.451, 1.957, 5.633], [6.221, 4.061, 10.515], [1.265, 12.668, 9.002], [10.371, 0.695, 13.073], [4.153, 1.008, 4.779], [12.721, 10.047, 7.437], [2.734, 6.358, 0.078], [11.004, 8.884, 1.916], [13.196, 7.638, 7.786], [5.883, 9.994, 5.469], [12.888, 6.518, 0.862], [5.315, 12.256, 0.373], [2.751, 7.528, 7.535], [4.985, 4.003, 2.451], [12.648, 13.23, 9.142], [5.202, 12.999, 6.81], [7.238, 0.021, 11.412]], "In": [[2.787, 0.364, 12.006], [12.829, 13.488, 11.951], [5.189, 5.201, 6.219], [0.827, 12.941, 5.365], [0.81, 10.632, 1.398], [7.678, 2.734, 4.735], [7.65, 10.893, 9.062], [7.388, 1.938, 9.332], [5.637, 7.523, 11.331], [0.789, 4.99, 10.364]], "Se": [[12.171, 13.531, 6.729], [3.901, 0.685, 0.529], [12.531, 4.807, 2.788], [2.364, 6.838, 2.379], [5.191, 12.481, 11.643], [8.211, 5.383, 10.805], [3.442, 10.32, 0.962], [3.435, 1.964, 9.975], [2.78, 4.98, 7.151], [4.428, 5.553, 10.086], [0.439, 1.922, 12.164], [9.308, 0.707, 4.378], [5.808, 5.862, 3.762], [7.217, 10.027, 13.763], [10.871, 5.545, 13.414], [2.228, 1.275, 6.504], [6.517, 11.996, 4.29], [1.304, 10.897, 7.286], [5.206, 10.649, 7.756], [8.887, 7.293, 2.114], [9.726, 2.425, 11.525], [6.715, 2.433, 2.371], [1.041, 7.524, 9.569], [11.354, 7.898, 4.849], [6.059, 2.767, 6.76], [9.29, 9.442, 7.381], [0.362, 9.04, 13.149], [13.265, 1.243, 3.884], [6.227, 6.734, 0.016], [9.557, 10.839, 2.702], [8.979, 12.178, 10.994], [13.355, 10.966, 3.737], [2.864, 12.87, 3.606], [7.977, 0.45, 13.696], [9.475, 4.758, 5.084], [11.813, 5.282, 10.232], [13.61, 12.98, 0.743], [7.465, 13.411, 7.764], [11.879, 10.975, 9.458], [7.835, 8.58, 10.372], [3.725, 9.274, 10.997], [10.881, 9.464, 13.108], [9.714, 2.727, 8.086], [5.75, 3.093, 12.693], [10.809, 1.886, 1.376], [13.219, 3.974, 6.905], [0.793, 5.182, 13.198], [0.785, 7.544, 5.8], [3.805, 9.15, 4.772], [6.353, 7.077, 7.606], [3.023, 3.08, 3.477], [1.396, 11.98, 11.31]]}}, "run_times": ["melt and quench on a learned NEP in LAMMPS, and an anneal on PET-MAD-S 1.6, 6 runs (100 atoms): 767 to 816 s each on 4 vCPUs (Intel Xeon).", "r²SCAN+rVV10 relaxation in VASP, 6 runs (100 atoms): 419 to 1,007 s each on 16 vCPUs (AMD EPYC, Intel Xeon).", "r²SCAN response to a field in VASP, 4 runs (100 atoms): 1,548 to 4,088 s each on 16 vCPUs (AMD EPYC).", "r²SCAN+rVV10 force constants in VASP, 4 runs (100 atoms): 353 to 699 s each on 16 vCPUs (AMD EPYC, Intel Xeon).", "r²SCAN+rVV10 elastic constants in VASP, 6 runs (100 atoms): 676 to 1,007 s each on 16 vCPUs (AMD EPYC, Intel Xeon).", "HSE06 levels in VASP, 4 runs (100 atoms): 145 to 187 s each on 16 vCPUs (AMD EPYC, Intel Xeon).", "r²SCAN optical spectrum in VASP, 4 runs (100 atoms): 354 to 634 s each on 16 vCPUs (AMD EPYC, Intel Xeon)."]}